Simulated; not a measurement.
{"formula": "CoAuZn2", "space_group": "P4/mmm", "property": "relaxed structure and formation energy", "method": {"name": "r²SCAN", "program": "dft", "known_error": "On magnetic metals in our tests, it missed measured formation enthalpies by 0.08 eV per atom and volumes by 2% on average. Its competing phases and elements may have used any of our builds. Put on one zero, their energies agreed within 0.13 meV per atom in nine of ten, but about one magnetic run in fifty ended in another state."}, "notes": ["The values with spin–orbit coupling rest on a further run, with no atom moved and the spins started along c. All the others leave it out.", "The hull is built from a list of measured and predicted phases of these elements, in the same method. Most of those were relaxed by a learned potential and then loosely by DFT, which in a few left the potential's cell as it was.", "In our tests the cohesive energies of 22 transition metals missed by 0.4 eV per atom on average, and a compound carries its elements' errors in proportion.", "The states at the Fermi level are averaged over about 0.1 eV.", "The formation energy is relative to ferromagnetic fcc Co (lower in r²SCAN than its usual form), fcc Au and hcp Zn.", "r²SCAN puts the magnetic metals Cr, Fe and Co too low in energy beside many of their compounds, so one that has been made can seem unstable, most of all where that element is among its competing phases. In our tests, the formation energies of CoSb, Co₂P, Zr₂Co, HfCo₂, FeGe, FeSi and Cr₃Si lay about 0.1 to 0.2 eV per atom above measured ones, but those of Pt's alloys with Cr or Fe (CrPt₃, FePt, FePt₃ and Fe₃Pt) lay about as far below.", "r²SCAN can give a metal moments that are too large, or that the real one lacks, and can choose the wrong order."], "caution": "Some of these results are doubtful; see the notes after them.", "values": {"formation_energy_eV_per_atom": -0.095, "energy_above_hull_meV_per_atom": 53, "cohesive_energy_eV_per_atom": 2.87, "band_gap_eV": 0.0, "states_at_fermi_level_per_eV_per_atom": 0.3, "unenhanced_sommerfeld_coefficient_mJ_per_K2_per_mol_of_atoms": 0.71, "density_g_per_cm3": 11.66, "volume_Å3_per_atom": 13.77, "magnetic_order": "antiferromagnetic", "kind_of_order_is_decided_in_this_method": true, "net_moment_μB_per_formula_unit": 0.0, "formation_energy_with_spin_orbit_eV_per_atom": -0.1, "band_gap_with_spin_orbit_eV": 0.0, "states_at_fermi_level_with_spin_orbit_per_eV_per_atom": 0.3, "dimensions_of_bonding": 3, "is_polar": false, "nearest_neighbours_Å": {"Co–Zn": 2.51, "Au–Zn": 2.73}, "neighbours": {"Co": "8 Zn at 2.51 Å, 4 Co at 3.02 Å and 2 Au at 3.02 Å", "Au": "8 Zn at 2.73 Å, 4 Au at 3.02 Å and 2 Co at 3.02 Å", "Zn": "4 Co at 2.51 Å, 5 Zn (1 at 2.65 and 4 at 3.02 Å) and 4 Au at 2.73 Å"}, "lowest_mixture_of_other_formulas": [{"formula": "Au2Zn3", "space_group": "Cmcm", "share_of_atoms": 0.417, "formation_energy_eV_per_atom": -0.211, "structure_is_from": "Alexandria"}, {"formula": "AuZn3", "space_group": "Pm-3n", "share_of_atoms": 0.333, "formation_energy_eV_per_atom": -0.18, "structure_is_from": "the Materials Project"}, {"formula": "Co", "share_of_atoms": 0.25}], "energy_above_that_mixture_meV_per_atom": 53}, "structure": {"cell": {"a": 3.017, "c": 6.05}, "sites": [["Co", "1a", 0, 0, 0], ["Au", "1b", 0, 0, 0.5], ["Zn", "2h", 0.5, 0.5, 0.2191]], "relaxed_in": "r²SCAN", "before_relaxation": {"source": "a guess, made by putting other elements into a known structure and scaling its cell", "space_group": "P4/mmm", "cell": {"a": 2.879, "c": 6.631}, "sites": [["Co", "1a", 0, 0, 0], ["Au", "1b", 0, 0, 0.5], ["Zn", "2h", 0.5, 0.5, 0.2414]]}}, "notes_on_the_results": {"notes": ["DFT reaches this structure both by itself and after a learned potential has taken the relaxation's first steps. No distortion of lower symmetry was looked for, except any that an order of spins or orbitals brings, so the crystal may be unstable against one.", "Another structure of this formula, one built by analogy with a form of RhAuZn₂, in space group Fm-3m, lies 4 meV per atom above the crystal, which counts as a tie, and has nearly the same volume."]}, "run_times": {"relaxation_and_ground_state": ["The learned potential PET-OMat, first guess at the structure, which DFT may not use (4 atoms): 7 s on 4 vCPUs (AMD EPYC).", "r²SCAN single point, 15 runs: from 9 s (4 atoms, 192 k-points, spin-polarised) to 44 s (16 atoms, 128 k-points, spin-polarised, light settings) on 4 vCPUs, summing to 5.0 min.", "r²SCAN relaxation, 3 runs (4 atoms, spin-polarised): from 13 s (294 k-points, 5 steps) to 34 s (648 k-points, 6 steps) on 4 vCPUs, summing to 69 s.", "r²SCAN relaxation, 3 runs (spin-polarised, 5 steps): from 7 s (8 atoms, 360 k-points) to 25 s (4 atoms, 3,872 k-points) on 16 vCPUs (Intel Xeon), summing to 51 s.", "r²SCAN single point with band energies (8 atoms, 768 k-points, bands at 193 k-points, spin-polarised): 17 s on 16 vCPUs (Intel Xeon).", "r²SCAN single point with density of states (8 atoms, 245 k-points, 1,960-point k-mesh for the density of states, spin-polarised): 7 s on 16 vCPUs (Intel Xeon).", "r²SCAN+SOC single point with density of states (8 atoms, 245 k-points, 1,960-point k-mesh for the density of states): 49 s on 16 vCPUs (Intel Xeon).", "Together these used 58 vCPU-minutes."]}}